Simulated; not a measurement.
{"formula": "Ba2RhF8", "space_group": "C2/m", "property": "band gap and magnetic moments under pressure", "method": {"name": "r²SCAN, from cells of slightly less and more volume with the shape and atoms relaxed, at 0 K", "program": "dft", "known_error": "In our tests of r²SCAN on nine mostly stiff crystals without moments, the gap's dE/d ln V was on average 1.0 eV from the measured one and its dE/dP 7 meV per GPa, though a soft crystal's error per GPa can be many times that, and those tests say nothing of a magnet's slopes."}, "notes": ["The remaining notes are on the crystal's structure and ground state.", "r²SCAN can choose the wrong magnetic order, or give one to a crystal that really has none."], "caution": "Some of these results are doubtful; see the notes after them.", "structure": {"cell": {"a": 10.653, "b": 7.985, "c": 4.927, "beta": 109.97}, "sites": [["Ba", "4i", 0.3349, 0, 0.639], ["Rh", "2a", 0, 0, 0], ["F", "4i", 0.1084, 0, 0.7682], ["F", "4i", 0.4103, 0, 0.1931], ["F", "8j", 0.1172, 0.1687, 0.2414]], "relaxed_in": "r²SCAN", "starting_structure": "a calculated one from the Alexandria database"}, "values": {"gap_slope_with_pressure_meV_per_GPa": -4.3, "gap_slope_with_log_volume_eV": 0.21, "least_direct_gap_slope_with_log_volume_eV": 0.15, "log_moment_slope_with_log_volume": 0.05, "hydrostatic_bulk_modulus_GPa": 48.8}, "ground_state": {"method": "r²SCAN", "program": "dft", "energy_above_hull_meV_per_atom": 52, "band_gap_eV": 0.47, "magnetic_order": "antiferromagnetic"}, "notes_on_the_results": {"notes": ["With 2% less and more volume (steps of 0.02 in ln V), and the shape and atoms relaxed, in the same magnetic order, the pressure changes by +1.04 and −0.91 GPa, which is a bulk modulus of 48.8 GPa. Each 1% of volume changes a by 0.29%, b by 0.47% and c by 0.30%, and the angles too.", "The r²SCAN gap changes by −4 meV when squeezed and by +4 meV when stretched, so dE/d ln V is 0.21 eV and dE/dP is −4.3 meV per GPa.", "The least direct gap changes by −3 meV when squeezed and by +3 meV when stretched, so its dE/d ln V is 0.15 eV and its dE/dP is −3.2 meV per GPa.", "The integral of the spin density's size, which is 0.10 μB per atom, changes by −0.11% when squeezed and by +0.10% when stretched, so d ln m/d ln V is 0.05.", "A small strain leads to a lower energy, so the structure may be unstable, and these results are for it with its symmetry kept.", "A slope of under 1 eV in the volume is within the method's error, so even its sign is unsure.", "The remaining notes are on the crystal's structure and ground state.", "Without a U, the gap in r²SCAN of a compound with moments on an open d shell can be several times too narrow.", "The ground state leaves out spin–orbit coupling, which is strong on Rh, and can change or remove the moments, and with them the order and any gap."]}, "run_times": {"this_property": ["r²SCAN relaxation in a fixed cell, 7 runs (22 atoms, 120 k-points, spin-polarised): from 22 s (3 steps) to 43 s (5 steps) on 16 vCPUs (AMD EPYC), summing to 4.0 min.", "r²SCAN single point with band energies, 3 runs (22 atoms, 120 k-points, bands at 36 k-points, spin-polarised): 25 to 29 s each on 16 vCPUs (AMD EPYC), summing to 80 s.", "Together these used 86 vCPU-minutes."]}}